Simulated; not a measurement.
{"formula": "YAlO3", "space_group": "P6_3/mmc", "property": "the gap and the moments in a hybrid functional", "method": {"name": "a hybrid functional, starting from the crystal as relaxed in r²SCAN", "program": "dft", "settings": {"hybrid": "B3LYP"}, "run_in": "B3LYP", "as_run": ["The DFT code calculated the crystal as relaxed in r²SCAN, with no atom moved, in B3LYP, which has 20% exact exchange at every range, with parameters fitted to molecules."], "in_general": "Bands and any moments are made self-consistent in the hybrid from the ground state's magnetic order, with atoms held and without spin–orbit coupling. The less a crystal screens, the more exact exchange it needs. In our tests against 125 nonmagnetic solids' measured gaps, HSE06 was mostly nearer where PBE0 gave under 5 eV, which averaged 0.5 too wide. PBE0 was nearer above. Beyond 6.5 eV both fell short. The DFT code gives the levels and the moments, and our own scripts find the band edges among them.", "caveats": ["This hexagonal YAlO₃ follows an early report. A later study finds that compound to hold carbonate."]}, "notes": ["The DFT code calculated the crystal as relaxed in r²SCAN, with no atom moved, in B3LYP, which has 20% exact exchange at every range, with parameters fitted to molecules."], "structure": {"cell": {"a": 3.456, "c": 11.365}, "sites": [["Y", "2a", 0, 0, 0], ["Al", "2c", "1/3", "2/3", 0.25], ["O", "2b", 0, 0, 0.25], ["O", "4f", "1/3", "2/3", 0.0916]], "relaxed_in": "r²SCAN", "starting_structure": "a calculated one from the Materials Project"}, "values": {"band_gap_by_B3LYP_in_eV": 5.83}, "notes_on_the_results": {"notes": ["Band gap (B3LYP): 5.83 eV, indirect, from K to Γ. The least direct gap is 6.18 eV, at Γ. r²SCAN's own gap is 4.37 eV, and its least direct gap is 4.70 eV."]}, "run_times": {"this_calculation": ["B3LYP single point with band energies (10 atoms, 72 k-points, bands at 1 k-point): 12 s on 16 vCPUs (Intel Xeon)."]}}